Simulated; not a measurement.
{"formula": "TiNb3O6", "space_group": "R-3", "property": "a calculation that gave no result", "of": {"calculation": "a core-hole calculation", "settings": {"element": "Ti", "functional": "hse06"}}, "method": {"name": "a core-hole calculation in HSE06, for the crystal as relaxed in r²SCAN+U (U = 1.4 eV on Ti)", "program": "dft"}, "notes": ["The remaining notes are on the crystal's structure and ground state.", "In our tests on oxides, the gap in r²SCAN with a U missed measured ones by 0.5 eV on average, and was about as often too wide as too narrow."], "structure": {"cell": {"a": 7.934, "c": 14.419}, "sites": [["Ti", "6c", 0, 0, 0.2265], ["Nb", "18f", 0.0213, 0.2168, 0.4223], ["O", "18f", 0.027, 0.2062, 0.6733], ["O", "18f", 0.0771, 0.2376, 0.1665]], "relaxed_in": "r²SCAN+U (U = 1.4 eV on Ti)", "starting_structure": "a calculated one from the Materials Project"}, "ground_state": {"method": "r²SCAN+U", "program": "dft", "energy_above_hull_meV_per_atom": 0, "magnetic_order": "none"}, "notes_on_the_results": {"notes": ["The DFT code gave no binding energy, since with the hole the supercell's moments or occupations changed by more than it allows for a hole."]}, "run_times": {"this_calculation": ["HSE06 single point (20 atoms, 32 k-points): 22 s on 16 vCPUs (AMD EPYC).", "r²SCAN DFPT permittivity and Born charges with their ground state (20 atoms, 162 k-points, 162-point k-mesh for the density and further k-points of its own for the field's response): 22 s on 16 vCPUs (AMD EPYC).", "pydefect, image-charge correction: 2 s on 4 vCPUs (AMD EPYC).", "HSE06 ΔSCF core-level binding energy from a ground state and a spin-polarised core-hole run, with its final state rejected (80 atoms, 2×2×2 k-mesh): 38 min on 32 vCPUs (AMD EPYC).", "Together these used 20 vCPU-hours."]}}